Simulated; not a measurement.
{"formula": "Y5Fe2", "space_group": "C2/c", "property": "altermagnetism and spin splitting", "method": {"name": "r²SCAN", "program": "dft", "known_error": "Its classing of a given order agreed with a second analysis for all 137 antiferromagnets in our tests, so it is as sure as the calculated order and structure."}, "notes": ["The remaining notes are on the crystal's structure and ground state.", "r²SCAN puts the magnetic metals Cr, Fe and Co too low in energy beside many of their compounds, so one that has been made can seem unstable, most of all where that element is among its competing phases.", "r²SCAN can give a metal moments that are too large, or that the real one lacks, and can choose the wrong order."], "caution": "The crystal's structure or ground state is in some doubt; see the notes after the results.", "structure": {"cell": {"a": 15.924, "b": 6.397, "c": 7.389, "beta": 95.87}, "sites": [["Y", "4e", 0, 0.0872, 0.25], ["Y", "8f", 0.0919, 0.3807, 0.9157], ["Y", "8f", 0.219, 0.0744, 0.3201], ["Fe", "8f", 0.1065, 0.2033, 0.575]], "relaxed_in": "r²SCAN", "starting_structure": "a guess, made by putting other elements into another crystal's structure, and relaxing or resizing it with learned potentials"}, "values": {"is_altermagnet": false, "largest_spin_moment_within_a_sphere_μB": 2.46, "best_other_order_less_best_altermagnet_meV_per_magnetic_atom": -17}, "ground_state": {"method": "r²SCAN", "program": "dft", "energy_above_hull_meV_per_atom": 164, "magnetic_order": "antiferromagnetic"}, "notes_on_the_results": {"notes": ["In the calculated order, spins are parallel out to 4.33 Å, and opposed in all of the Fe–Fe pairs at 4.47 Å and in all at 4.52 Å. The real crystal's pattern can be another.", "It isn't an altermagnet, since a translation takes one spin's atoms to the other's, which makes the two spins' bands the same at every k-point. Of the orders that were searched, the best altermagnet lies 17 meV per Fe higher. That compares the best order of each sort on the structure and k-points of the search's rougher runs, and so leaves out what each gains by relaxing.", "The remaining notes are on the crystal's structure and ground state.", "Against the structure on which the magnetic orders were first compared, the lowest one's relaxation strains the crystal by up to 3.5% and shifts atoms by up to 0.13 Å."]}}